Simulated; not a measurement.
{"formula": "Sc2AuGa3", "space_group": "Pmm2", "property": "magnetic moments under pressure", "method": {"name": "r²SCAN, from cells of slightly less and more volume with the shape and atoms relaxed, at 0 K", "program": "dft", "known_error": "In our tests of r²SCAN on three strongly magnetic metals, the net moment's fall with pressure was within 12% of the measured one in two of them, but three times too small in YFe₂, and in 29 crystals whose d ln m/d ln V was 1 or more, another meta-GGA found no magnetic order in half, and typically differed by a factor of two in the rest."}, "notes": ["The values leave out spin–orbit coupling."], "caution": "The crystal's structure or ground state is in some doubt; see the notes after the results.", "values": {"log_moment_slope_with_log_volume": null, "hydrostatic_bulk_modulus_GPa": 94.2}, "structure": {"cell": {"a": 3.271, "b": 4.373, "c": 7.523}, "sites": [["Sc", "1a", 0, 0, 0], ["Sc", "1b", 0, 0.5, 0.4927], ["Au", "1c", 0.5, 0, 0.6634], ["Ga", "1c", 0.5, 0, 0.3269], ["Ga", "1d", 0.5, 0.5, 0.163], ["Ga", "1d", 0.5, 0.5, 0.8323]], "relaxed_in": "r²SCAN", "starting_structure": "a guess, made by putting other elements into another crystal's structure, and relaxing or resizing it with learned potentials"}, "ground_state": {"method": "r²SCAN", "program": "dft", "energy_above_hull_meV_per_atom": 32, "magnetic_order": "ferromagnetic", "kind_of_order_is_decided_in_this_method": false}, "notes_on_the_results": {"notes": ["With 2% less and more volume (steps of 0.02 in ln V), and the shape and atoms relaxed, in the same magnetic order, the pressure changes by +1.97 and −1.80 GPa, which is a bulk modulus of 94.2 GPa. Each 1% of volume changes a by 0.59%, b by 0.21% and c by 0.20%.", "The moments are too weak for a slope, at 0.037 μB per atom. From the squeezed cell to the stretched one, the integral of the spin density's size is 0.043, 0.037 and 0.030 μB per atom.", "The remaining notes are on the crystal's structure and ground state.", "The crystal lies 32 meV per atom above another structure of this formula, one built by analogy with a form of Lu₂CuGa₃, in space group P3m1.", "DFT often gives a metal weak moments that the real one lacks, so this one's may not be real."]}, "run_times": {"this_property": ["r²SCAN relaxation in a fixed cell, 8 runs (6 atoms, 840 k-points, spin-polarised): from 17 s (2 steps) to 74 s (3 steps) on 16 vCPUs, summing to 5.8 min."]}}